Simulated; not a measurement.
{"formula": "Li3P", "space_group": "P6_3/mmc", "property": "electric field gradients and quadrupole couplings", "method": {"name": "r²SCAN", "program": "dft", "known_error": "In our tests on 74 crystals, 83 quadrupole couplings of various elements lay typically 10% from the measured ones, and within 25% four times in five, though small ones can be far off."}, "notes": ["The gradients are for atoms at rest. Vzz is the tensor's principal value of largest size. A coupling is the size of eQVzz/h, for the isotope's tabulated quadrupole moment Q (Stone, IAEA, INDC(NDS)-0833, 2021). A site's number counts its element's sites in the structure's order."], "caution": "The crystal's structure or ground state is in some doubt; see the notes after the results.", "values": {"sites": {"Li1": {"Vzz_1e21_V_per_m2": 0.3, "asymmetry": 0.0, "Vzz_axis": "along c", "isotope": "7Li", "quadrupole_coupling_size_MHz": 0.291, "highest_NQR_line_MHz": 0.145}, "Li2": {"Vzz_1e21_V_per_m2": -0.079, "asymmetry": 0.0, "Vzz_axis": "along c (along its bonds to Li and P)", "isotope": "7Li", "quadrupole_coupling_size_MHz": 0.076, "highest_NQR_line_MHz": 0.038}, "P": {"Vzz_1e21_V_per_m2": 1.23, "asymmetry": 0.0}}}, "structure": {"cell": {"a": 4.229, "c": 7.557}, "sites": [["Li", "2b", 0, 0, 0.25], ["Li", "4f", "1/3", "2/3", 0.5843], ["P", "2c", "1/3", "2/3", 0.25]], "relaxed_in": "r²SCAN", "starting_structure": "a measured one from the Crystallography Open Database"}, "ground_state": {"method": "r²SCAN", "program": "dft", "energy_above_hull_meV_per_atom": 0, "magnetic_order": "none"}, "notes_on_the_results": {"notes": ["The remaining notes are on the crystal's structure and ground state.", "Learned potentials relaxed some other structures of this formula and put them higher, and DFT didn't calculate them, so one may still be lower.", "At its size, the gap in r²SCAN is typically 20 to 40% too narrow, by our tests, and can be under half the real one."]}, "run_times": {"this_property": ["r²SCAN single point with electric field gradients (8 atoms, 405 k-points): 3 s on 4 vCPUs (AMD EPYC)."]}}